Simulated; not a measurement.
{"material": "amorphous Zr₀.₆Hf₀.₄O₂ on monolayer MoS₂", "family": "amorphous insulators on monolayer channels", "design": {"channel": "MoS2", "host": "Zr", "guest": "Hf", "share": 0.4, "nitrogen": 0}, "what": "one periodic stack of amorphous Zr₀.₆Hf₀.₄O₂ and monolayer MoS₂, with two interfaces", "formula": "Hf14Mo12Zr21H8O74S24", "method": "A stack is periodic, with one perfect trigonal prismatic sheet of 12 formula units between the two faces of a film of the insulator. The film was melted and quenched alone by the learned potential PET-MAD, with every mass set to 25 u, and four hydrogens on each face, which extra anions balance (two H₂O in an oxide). Restraints kept it within 21 Å, the anions apart, and each hydrogen on an anion near its face. That potential, with D3's dispersion, laid the sheet on the film and set the stack's height. Then r²SCAN+rVV10 relaxed its atoms for up to about eight steps at Γ, and r²SCAN at one other k-point lined up the sheet and the film's middle by the potentials at their atoms. The insulator's edges are medians over 6 cells of the glass alone, which PET-MAD quenched and r²SCAN relaxed. They are from PBE0 with 1/ε∞ of exact exchange, in one snapshot of PET-MAD's zero-point and 300 K vibrations. The sheet is cut from the 2H crystal, as r²SCAN+rVV10 relaxes that. Its edges are the free sheet's in HSE06, each moved as spin–orbit coupling moves r²SCAN's. The code is our DFT code, but for the crystal, the spin–orbit shifts and the glass's ε∞, which are VASP's.", "check_against_measurements": {"summary": "This method failed its check, against 20 barriers for holes by photoemission on MoS₂ and WS₂ of one or more layers. A change of insulator was 1.31 eV off (root mean square), where 0.5 was allowed and predicting no change gives 1.28. The values were 1.0 eV off, and the worst, one each of TiO₂ and ZnO, 2.5 eV. Three changes of channel on silica were 0.95 eV off, against 0.57. Six conduction edges by internal photoemission were from 0.4 eV too low to 1.4 eV too high. These figures are from before hydrogen was tethered to the anions in the melt. The channel's gap, which the barrier for electrons subtracts, is unchecked, as are the density, the permittivity and the bonds.", "properties": {}}, "caveats": ["The barriers rest on the dipoles of the film's faces, which the potential and the assumed amount of hydrogen set, and the standard errors leave that out. The potential feels no long-range field, and nothing keeps a film unpolarised. So a stack's barriers are for the film's middle, between faces whose own can differ by 2 eV. An insulator that is grown on a sheet may meet it quite differently, and its screening of the sheet's gap isn't included.", "A stack has a gap if r²SCAN gives it over 0.3 eV at its one k-point. The others are averaged in, and the mean is unsound if they are the majority.", "By our own rule, a cell is partly crystallised if its cations' strongest Bragg peak is over half a perfect crystal's. Glassy ones have 0.15 to 0.4 of it, and some lie between.", "The hybrid's gaps of these glasses can miss those of real films by about 2 eV either way. Silica's is 9.9 eV against a measured 8.9 (Afanas'ev and Stesmans, 2000).", "The quick quench leaves defects in some films, such as molecules of water, or silicon with under four anions."], "against_photoemission": "This very pair wasn't compared. In the check's ZrO₂ on monolayer MoS₂, the barrier for holes is 1.51 eV below one group's measured value. In the check's ZrO₂ on multilayer MoS₂, the barrier for holes is 0.23 eV above one group's measured value. Those two groups' measurements conflict by about 1.7 eV, once the calculated change with thickness is allowed for. This design may miss by another amount.", "this_stack": {"electron_barrier_ev": 1.894, "hole_barrier_ev": 1.65, "r2scan_gap_at_one_k_point_ev": 2.034}, "mean_of_all_stacks": {"electron_barrier_ev": 2.034, "hole_barrier_ev": 1.511, "percent_with_a_gap": 100.0}, "partly_crystallised": false, "strongest_bragg_peak_of_the_cations": 0.294, "closest_pair_across_without_hydrogen": {"atoms": "S–O", "angstrom": 2.71}, "hydrogens_on_no_anion": 0, "oxygens_with_two_or_more_hydrogens": 0, "quench_ps": 13.8, "structure_from_learned_potential": {"lattice_angstrom": [[11.0, 0.0, 0.0], [-5.5, 9.526, 0.0], [0.0, 0.0, 23.208]], "sites_fractional": [["Mo", 0.1578, 0.652, 0.0737], ["S", 0.8234, 0.3177, 0.0072], ["S", 0.8234, 0.3185, 0.1412], ["Mo", 0.3231, 0.9846, 0.0733], ["S", 0.9904, 0.6498, 0.0061], ["S", 0.9911, 0.6533, 0.1399], ["Mo", 0.1556, 0.1509, 0.0736], ["S", 0.8207, 0.8185, 0.006], ["S", 0.8228, 0.8192, 0.1396], ["Mo", 0.3243, 0.4856, 0.0747], ["S", 0.989, 0.1512, 0.0069], ["S", 0.9898, 0.151, 0.141], ["Mo", 0.4904, 0.8192, 0.0741], ["S", 0.1576, 0.4851, 0.0078], ["S", 0.1567, 0.4859, 0.1413], ["Mo", 0.491, 0.3188, 0.0753], ["S", 0.1567, 0.9855, 0.0056], ["S", 0.1526, 0.9809, 0.1382], ["Mo", 0.6563, 0.6529, 0.0739], ["S", 0.3258, 0.319, 0.008], ["S", 0.3221, 0.3172, 0.1415], ["Mo", 0.822, 0.9856, 0.0735], ["S", 0.4899, 0.6521, 0.0073], ["S", 0.4909, 0.6534, 0.1414], ["Mo", 0.6567, 0.1518, 0.0742], ["S", 0.3242, 0.8183, 0.0067], ["S", 0.323, 0.8189, 0.1406], ["Mo", 0.8243, 0.4849, 0.074], ["S", 0.4911, 0.1537, 0.0074], ["S", 0.489, 0.1506, 0.1414], ["Mo", 0.9879, 0.8169, 0.0719], ["S", 0.6568, 0.4851, 0.0078], ["S", 0.6601, 0.4891, 0.1417], ["Mo", 0.9898, 0.3176, 0.0743], ["S", 0.656, 0.9858, 0.0069], ["S", 0.6566, 0.9863, 0.1409], ["O", 0.0889, 0.4641, 0.671], ["O", 0.0948, 0.3394, 0.5691], ["O", 0.0297, 0.098, 0.3235], ["O", 0.5966, 0.1708, 0.6628], ["Zr", 0.1645, 0.1512, 0.4049], ["Hf", 0.1382, 0.9498, 0.6317], ["Zr", 0.9799, 0.7515, 0.4356], ["O", 0.3313, 0.5581, 0.4527], ["O", 0.5022, 0.9841, 0.5377], ["O", 0.816, 0.197, 0.2794], ["O", 0.3904, 0.6917, 0.548], ["O", 0.6514, 0.8693, 0.4908], ["Hf", 0.3815, 0.0848, 0.5177], ["O", 0.9167, 0.5382, 0.7087], ["O", 0.8521, 0.3295, 0.6192], ["O", 0.8464, 0.5615, 0.4867], ["Zr", 0.2784, 0.5092, 0.6163], ["Zr", 0.6343, 0.81, 0.3535], ["Hf", 0.3686, 0.8282, 0.6033], ["O", 0.7809, 0.9885, 0.3931], ["O", 0.0307, 0.0445, 0.5966], ["O", 0.2052, 0.3137, 0.6606], ["O", 0.8623, 0.0883, 0.8297], ["O", 0.2813, 0.0887, 0.3566], ["O", 0.1602, 0.3081, 0.8946], ["O", 0.653, 0.8785, 0.7409], ["O", 0.0898, 0.1419, 0.7713], ["O", 0.7269, 0.7852, 0.5872], ["O", 0.8959, 0.8161, 0.5005], ["Hf", 0.626, 0.0442, 0.7225], ["O", 0.6218, 0.4241, 0.2897], ["O", 0.3777, 0.6919, 0.664], ["Hf", 0.8211, 0.3749, 0.4478], ["O", 0.0414, 0.9316, 0.3952], ["O", 0.4134, 0.3435, 0.7994], ["Hf", 0.8811, 0.6974, 0.75], ["O", 0.0878, 0.2928, 0.3976], ["Hf", 0.9756, 0.5417, 0.6247], ["O", 0.0088, 0.4513, 0.4843], ["O", 0.4425, 0.049, 0.4377], ["Hf", 0.1718, 0.2154, 0.5434], ["O", 0.0351, 0.8632, 0.7082], ["O", 0.2476, 0.8415, 0.6691], ["O", 0.1607, 0.4899, 0.2964], ["O", 0.4914, 0.3429, 0.6846], ["O", 0.724, 0.1811, 0.3916], ["O", 0.5323, 0.1227, 0.3039], ["Zr", 0.096, 0.5285, 0.7558], ["O", 0.1551, 0.778, 0.4681], ["O", 0.2613, 0.0823, 0.7032], ["Zr", 0.6135, 0.0172, 0.4483], ["O", 0.8231, 0.0926, 0.5853], ["O", 0.2562, 0.9219, 0.5692], ["O", 0.6004, 0.5303, 0.5289], ["Zr", 0.1888, 0.6172, 0.4862], ["O", 0.3498, 0.3591, 0.3762], ["Hf", 0.102, 0.9592, 0.302], ["O", 0.4383, 0.6125, 0.3246], ["O", 0.1631, 0.6254, 0.5821], ["O", 0.9625, 0.3897, 0.8088], ["Zr", 0.6844, 0.3706, 0.6984], ["Zr", 0.712, 0.3063, 0.318], ["Zr", 0.8161, 0.6271, 0.2731], ["O", 0.742, 0.2001, 0.4984], ["O", 0.9207, 0.6544, 0.3558], ["Zr", 0.4915, 0.3776, 0.5957], ["Hf", 0.25, 0.481, 0.3698], ["Zr", 0.978, 0.2385, 0.6411], ["O", 0.7149, 0.2442, 0.7592], ["O", 0.28, 0.1745, 0.4772], ["Hf", 0.0502, 0.2684, 0.8248], ["Zr", 0.5587, 0.4786, 0.364], ["Zr", 0.8481, 0.9627, 0.5298], ["O", 0.1975, 0.8222, 0.3154], ["O", 0.6657, 0.9013, 0.276], ["Zr", 0.6058, 0.7544, 0.6628], ["O", 0.9589, 0.816, 0.2504], ["O", 0.5972, 0.6476, 0.4181], ["O", 0.8859, 0.4901, 0.2683], ["O", 0.4872, 0.5524, 0.6362], ["O", 0.8569, 0.1202, 0.7067], ["O", 0.1728, 0.6099, 0.3945], ["O", 0.0177, 0.1076, 0.4833], ["O", 0.347, 0.4162, 0.5508], ["Zr", 0.6684, 0.1454, 0.5844], ["O", 0.4959, 0.8748, 0.3821], ["Zr", 0.3848, 0.9809, 0.3519], ["O", 0.7332, 0.4858, 0.6186], ["Hf", 0.8001, 0.6508, 0.5571], ["O", 0.574, 0.9385, 0.6395], ["O", 0.2015, 0.4247, 0.7718], ["Zr", 0.8674, 0.9725, 0.7692], ["O", 0.1235, 0.7175, 0.7824], ["Hf", 0.9058, 0.1754, 0.3536], ["Zr", 0.5139, 0.6408, 0.4976], ["Hf", 0.0652, 0.5918, 0.3217], ["O", 0.5539, 0.2474, 0.5514], ["O", 0.9156, 0.3981, 0.3664], ["O", 0.3059, 0.1693, 0.5884], ["O", 0.6614, 0.3847, 0.3968], ["O", 0.2396, 0.0827, 0.2444], ["O", 0.7528, 0.7276, 0.7023], ["O", 0.6965, 0.6765, 0.3193], ["Zr", 0.2849, 0.268, 0.731], ["O", 0.7039, 0.4948, 0.7708], ["O", 0.9823, 0.7291, 0.6047], ["Zr", 0.2488, 0.9085, 0.7464], ["O", 0.8858, 0.8224, 0.8101], ["O", 0.4454, 0.9741, 0.7638], ["H", 0.7497, 0.1033, 0.2647], ["H", 0.3282, 0.1597, 0.2568], ["H", 0.6883, 0.872, 0.2405], ["H", 0.4164, 0.6119, 0.2843], ["H", 0.1879, 0.381, 0.9229], ["H", 0.7959, 0.2905, 0.7856], ["H", 0.3833, 0.3625, 0.8356], ["H", 0.6123, 0.4667, 0.788]]}, "structure_after_r2scan": {"lattice_angstrom": [[11.0, 0.0, 0.0], [-5.5, 9.526, 0.0], [0.0, 0.0, 23.208]], "sites_fractional": [["Mo", 0.0835, 0.6234, 0.0801], ["S", 0.7508, 0.2896, 0.0122], ["S", 0.7492, 0.2898, 0.1471], ["Mo", 0.2503, 0.9567, 0.0785], ["S", 0.9174, 0.6218, 0.0114], ["S", 0.9134, 0.6248, 0.1456], ["Mo", 0.084, 0.1236, 0.0788], ["S", 0.7481, 0.79, 0.011], ["S", 0.7503, 0.7896, 0.146], ["Mo", 0.2505, 0.4562, 0.0806], ["S", 0.9173, 0.1245, 0.012], ["S", 0.9174, 0.1226, 0.1468], ["Mo", 0.4167, 0.7899, 0.08], ["S", 0.0839, 0.4568, 0.0133], ["S", 0.0831, 0.4564, 0.1476], ["Mo", 0.4177, 0.2899, 0.0805], ["S", 0.0844, 0.9579, 0.0104], ["S", 0.0816, 0.9547, 0.143], ["Mo", 0.583, 0.6233, 0.0791], ["S", 0.2532, 0.2907, 0.0136], ["S", 0.2498, 0.2884, 0.1478], ["Mo", 0.7503, 0.9569, 0.0791], ["S", 0.4155, 0.6227, 0.0126], ["S", 0.4178, 0.6237, 0.1475], ["Mo", 0.584, 0.1235, 0.0793], ["S", 0.2501, 0.7887, 0.0123], ["S", 0.2501, 0.7915, 0.1471], ["Mo", 0.7498, 0.456, 0.079], ["S", 0.418, 0.1247, 0.0121], ["S", 0.4171, 0.1218, 0.1467], ["Mo", 0.9158, 0.7901, 0.0772], ["S", 0.5828, 0.4558, 0.0122], ["S", 0.5853, 0.4586, 0.147], ["Mo", 0.9167, 0.2899, 0.0801], ["S", 0.5829, 0.9562, 0.0122], ["S", 0.5844, 0.9576, 0.1468], ["O", 0.1082, 0.4697, 0.6674], ["O", 0.1243, 0.3533, 0.5655], ["O", 0.0356, 0.0757, 0.3287], ["O", 0.623, 0.1832, 0.6616], ["Zr", 0.1948, 0.1618, 0.3996], ["Hf", 0.1575, 0.961, 0.6292], ["Zr", 0.0055, 0.754, 0.4362], ["O", 0.3487, 0.5572, 0.4499], ["O", 0.5195, 0.9889, 0.5347], ["O", 0.8521, 0.2168, 0.2794], ["O", 0.4071, 0.6943, 0.5463], ["O", 0.6579, 0.8642, 0.4898], ["Hf", 0.4032, 0.0931, 0.5152], ["O", 0.9371, 0.5442, 0.7045], ["O", 0.8758, 0.3321, 0.6135], ["O", 0.8681, 0.5691, 0.4863], ["Zr", 0.3018, 0.5181, 0.6151], ["Zr", 0.6572, 0.8131, 0.3595], ["Hf", 0.3858, 0.8338, 0.6014], ["O", 0.8033, 0.9888, 0.4052], ["O", 0.0564, 0.0609, 0.5935], ["O", 0.2296, 0.3233, 0.6589], ["O", 0.8908, 0.1057, 0.8262], ["O", 0.3064, 0.0987, 0.3487], ["O", 0.1727, 0.3343, 0.8956], ["O", 0.6877, 0.8926, 0.7353], ["O", 0.1217, 0.1589, 0.7713], ["O", 0.7528, 0.7983, 0.5837], ["O", 0.9213, 0.8261, 0.4981], ["Hf", 0.6491, 0.0522, 0.7201], ["O", 0.6441, 0.4277, 0.288], ["O", 0.399, 0.701, 0.6624], ["Hf", 0.8375, 0.3785, 0.4478], ["O", 0.0898, 0.9422, 0.4017], ["O", 0.4404, 0.3628, 0.7979], ["Hf", 0.9065, 0.7078, 0.7477], ["O", 0.1035, 0.2945, 0.3898], ["Hf", 0.9935, 0.5444, 0.6205], ["O", 0.0231, 0.4524, 0.4847], ["O", 0.4641, 0.0601, 0.4343], ["Hf", 0.1983, 0.2267, 0.5392], ["O", 0.0529, 0.8831, 0.7065], ["O", 0.2638, 0.8472, 0.6676], ["O", 0.1796, 0.4987, 0.2935], ["O", 0.5174, 0.3553, 0.683], ["O", 0.7508, 0.187, 0.3901], ["O", 0.5657, 0.1296, 0.3005], ["Zr", 0.1182, 0.5406, 0.7509], ["O", 0.1774, 0.777, 0.4709], ["O", 0.2871, 0.0948, 0.7005], ["Zr", 0.6289, 0.021, 0.4484], ["O", 0.8433, 0.0943, 0.5801], ["O", 0.2783, 0.9336, 0.5686], ["O", 0.6264, 0.5378, 0.5285], ["Zr", 0.2071, 0.6143, 0.4861], ["O", 0.3695, 0.3673, 0.3711], ["Hf", 0.1074, 0.9355, 0.3069], ["O", 0.4578, 0.6327, 0.326], ["O", 0.1842, 0.6342, 0.5807], ["O", 0.9864, 0.4032, 0.804], ["Zr", 0.709, 0.3819, 0.698], ["Zr", 0.741, 0.3179, 0.317], ["Zr", 0.8303, 0.6335, 0.2682], ["O", 0.7607, 0.2005, 0.4966], ["O", 0.9544, 0.69, 0.3492], ["Zr", 0.5177, 0.3858, 0.5935], ["Hf", 0.2668, 0.4863, 0.3665], ["Zr", 0.0005, 0.2405, 0.635], ["O", 0.7337, 0.2502, 0.7584], ["O", 0.3078, 0.188, 0.4735], ["Hf", 0.077, 0.2872, 0.8224], ["Zr", 0.579, 0.4825, 0.3615], ["Zr", 0.8658, 0.9718, 0.5193], ["O", 0.225, 0.8264, 0.3138], ["O", 0.7292, 0.938, 0.2885], ["Zr", 0.6339, 0.7633, 0.6593], ["O", 0.9645, 0.8248, 0.2477], ["O", 0.6209, 0.6475, 0.4182], ["O", 0.9085, 0.5028, 0.2674], ["O", 0.5105, 0.5619, 0.6326], ["O", 0.8854, 0.1365, 0.7034], ["O", 0.189, 0.6121, 0.394], ["O", 0.044, 0.1206, 0.4798], ["O", 0.3745, 0.4271, 0.5472], ["Zr", 0.6891, 0.1493, 0.5831], ["O", 0.5219, 0.8863, 0.3796], ["Zr", 0.4133, 0.9951, 0.3479], ["O", 0.7588, 0.4915, 0.6156], ["Hf", 0.8248, 0.664, 0.5565], ["O", 0.5936, 0.949, 0.6372], ["O", 0.2281, 0.4416, 0.7687], ["Zr", 0.9011, 0.9911, 0.7668], ["O", 0.1328, 0.7281, 0.7773], ["Hf", 0.9176, 0.1599, 0.3531], ["Zr", 0.527, 0.6365, 0.4975], ["Hf", 0.0868, 0.6007, 0.3204], ["O", 0.5776, 0.2531, 0.549], ["O", 0.932, 0.4213, 0.3678], ["O", 0.3311, 0.1809, 0.5851], ["O", 0.6799, 0.3906, 0.396], ["O", 0.2256, 0.0561, 0.2427], ["O", 0.7692, 0.7182, 0.6965], ["O", 0.7074, 0.6784, 0.3154], ["Zr", 0.312, 0.2823, 0.7291], ["O", 0.733, 0.5047, 0.7716], ["O", 0.0051, 0.7391, 0.6043], ["Zr", 0.2704, 0.9205, 0.7436], ["O", 0.8986, 0.8299, 0.8061], ["O", 0.4663, 0.9774, 0.7599], ["H", 0.7838, 0.1248, 0.2634], ["H", 0.3146, 0.1374, 0.2513], ["H", 0.7616, 0.9112, 0.2549], ["H", 0.441, 0.6491, 0.2867], ["H", 0.1985, 0.4062, 0.9242], ["H", 0.8131, 0.2965, 0.7854], ["H", 0.4183, 0.3966, 0.8324], ["H", 0.642, 0.4808, 0.7885]]}, "definitions": "The barrier for holes is the channel's valence edge less the insulator's, and that for electrons is the insulator's conduction edge less the channel's. By our own rule, the glass's valence edge passes over one filled level for every 20 anions, which in oxides usually puts it 0.2 to 0.7 eV under the highest, and with nitrogen can put it further. Its conduction edge passes over up to as many empty levels that are spread over fewer than ten atoms.", "run_times": ["r²SCAN and HSE06 on the channel in our DFT code, 2 runs (3 to 12 atoms): 8 to 30 s each on 16 vCPUs (AMD EPYC, Intel Xeon).", "melt, quench and vibrations of the glass with PET-MAD, 6 runs (99 atoms): 1,718 to 1,877 s each on 4 vCPUs (AMD EPYC).", "r²SCAN relaxation of the glass in our DFT code, 6 runs (99 atoms): 141 to 843 s each on 16 vCPUs (AMD EPYC, Intel Xeon).", "levels of the glass in our DFT code, once with HSE06 and twice with dielectric-dependent PBE0, 6 runs (99 atoms): 269 to 452 s each on 16 vCPUs (AMD EPYC).", "melt and quench of the film with PET-MAD, 16 runs (117 atoms): 1,356 to 2,166 s each on 4 vCPUs (AMD EPYC).", "relaxation of the sheet on the film with PET-MAD and D3, 16 runs (153 atoms): 486 to 615 s each on 4 vCPUs (AMD EPYC).", "r²SCAN+rVV10 relaxation of the stack in our DFT code, 16 runs (153 atoms): 66 to 171 s each on 16 vCPUs (AMD EPYC, Intel Xeon)."]}